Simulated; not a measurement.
{"formula": "BaCdPoO", "space_group": "P6_3mc", "property": "refractive index and optical absorption", "method": {"name": "r²SCAN+rVV10 by independent particles, moved to HSE06's gap, without excitons, local fields, phonons or spin–orbit coupling", "program": "dft", "known_error": "In our test on PbTe, whose gap spin–orbit coupling nearly closes, this method falsely made it a solar cell of 28% efficiency."}, "notes": ["If p, d or f levels of Po form a band edge, spin–orbit coupling mixes them, which can shrink the spread between polarisations.", "The onsets share the error of HSE06's gap. We have no test against measurement on compounds of Po or At, and in our tests on 56 of Tl, Pb or Bi, HSE06 without spin–orbit coupling missed the measured gap by 0.5 eV on average, and was usually too wide.", "The remaining notes are on the crystal's structure and ground state.", "Nearly all the compounds of Po from which the hull is built are copies of like elements' compounds, so a missing competing phase is likelier than usual.", "The ground state's two gaps alone don't show whether spin–orbit coupling has inverted the bands.", "Without spin–orbit coupling, the gap in r²SCAN+rVV10 of a compound of Pb, Bi or Po can be far wider than the real one, as it is in PbTe and Bi₂Te₃.", "With spin–orbit coupling a gap in r²SCAN+rVV10 is usually too narrow, unless the bands are inverted, so it needn't be nearer the real one than the gap without."], "caution": "Some of these results are doubtful; see the notes after them.", "values": {"refractive_index_at_long_wavelengths": 2.53, "electronic_permittivity": 6.41, "refractive_index_at_589_nm": 2.81, "refractive_index_at_589_nm_by_polarisation": {"across c": 2.93, "along c": 2.54}, "birefringence_at_long_wavelengths": 0.248, "birefringence_at_589_nm": 0.391, "abbe_number": null, "onset_of_direct_absorption_at_1_per_μm_eV": 1.59, "onset_above_band_gap_eV": 0.03, "onset_of_direct_absorption_at_10_per_μm_eV": 2.47, "direct_absorption_at_589_nm_per_μm": 4.8, "efficiency_of_an_ideal_solar_cell_0.5_μm_thick_by_direct_absorption_percent": 29.4}, "structure": {"cell": {"a": 4.485, "c": 13.328}, "sites": [["Ba", "2b", "1/3", "2/3", 0], ["Cd", "2a", 0, 0, 0.1988], ["Po", "2b", "1/3", "2/3", 0.2942], ["O", "2a", 0, 0, 0.0395]], "relaxed_in": "r²SCAN+rVV10", "starting_structure": "a guess, made by putting other elements into another crystal's structure, with its cell estimated from like compounds, by learned potentials and a fit to DFT's volumes"}, "ground_state": {"method": "r²SCAN+rVV10", "program": "dft", "energy_above_hull_meV_per_atom": 0, "magnetic_order": "none"}, "notes_on_the_results": {"notes": ["Spin–orbit coupling takes much of HSE06's gap, so this spectrum, which lacks it, may be far from the real one.", "Every transition is moved up by 0.34 eV, which makes the least direct gap 1.56 eV, as in HSE06. That is also its band gap.", "The transition across r²SCAN+rVV10's least direct gap, at Γ, is allowed: its Kane energy 2|p|²/m is 6.73 eV, as a mean over polarisations (10 across c and 0.00 along c). That is summed over the 2 transitions within about 0.03 eV of the lowest.", "Some polarisation reaches 1 per μm at 1.58 eV, and at 2.49 eV all of them do, a spread of 0.92 eV. By axis, it is first reached at 1.58 eV across c and 2.49 eV along c.", "Up to 9 eV, the mean ε₂, smoothed by 0.1 eV, has peaks of 8.6 at 3.9 eV, 10 at 4.6 eV and 9.9 at 5.9 eV.", "Light of 589 nm lies above the direct gap, so the index there is the real part of a complex one, which we haven't tested and which can change fast with the wavelength. The mean index rises by 0.0174 from 656 to 486 nm, for an Abbe number of 104.0, which doesn't count, since the crystal absorbs at or near those wavelengths.", "Sunlight (AM1.5G) offers 26.9 mA/cm² above the band gap of 1.56 eV, of which a film 500 nm thick on a mirror, with no reflection at its front, absorbs 25.3. With only the radiative loss of a perfect absorber with that gap, a film's efficiency would be 29.4%.", "Spin–orbit coupling, which is left out, narrows the least direct gap by 0.76 eV, and may move the onsets by as much. The absorption at 589 nm could then be much stronger. A solar cell's efficiency could be far from this one."]}, "run_times": {"this_property": ["HSE06 single point (8 atoms, 72 k-points): 21 s on 16 vCPUs (Intel Xeon).", "r²SCAN+rVV10 single point with independent-particle optics, 2 runs (8 atoms, 147 k-points): 38 s (1 k-point for the optics, 24 empty bands) and 6.0 min (52 empty bands, k·p interpolation between the k-points) on 4 vCPUs (Intel Xeon).", "Together these used 32 vCPU-minutes."]}}